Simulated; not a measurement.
{"formula": "Cs2Bi2PuS6", "space_group": "C2/m", "property": "altermagnetism and spin splitting", "method": {"name": "r²SCAN+rVV10", "program": "dft", "known_error": "Its classing of a given order agreed with a second analysis for all 137 antiferromagnets in our tests, so it is as sure as the calculated order and structure."}, "notes": ["These values belong to the calculated collinear order, which may well not be the real one, and another order would have others.", "The values leave out spin–orbit coupling.", "The remaining notes are on the crystal's structure and ground state.", "A partly filled 5f shell has several states in r²SCAN, and a calculation can end in one that is up to 0.1 eV per atom above the lowest, with another gap and another ranking of the magnetic orders.", "The moments on plutonium are the spins alone, without the orbital moment, which opposes the spin and is usually as large or larger. The real moments on plutonium, and their order, may be quite different, or they may vanish. With five 5f electrons plutonium's real moment is about 1 μB at most, and with six it is zero, so a larger spin here doesn't mean a larger real moment.", "r²SCAN puts the filled 5f levels of plutonium too high and the empty ones too low, so the real gap may be much wider than r²SCAN's.", "r²SCAN+rVV10 can choose the wrong magnetic order, or give one to a crystal that really has none."], "structure": {"cell": {"a": 7.026, "b": 12.159, "c": 8.56, "beta": 106.59}, "sites": [["Cs", "4g", 0, 0.1704, 0], ["Bi", "4h", 0, 0.3326, 0.5], ["Pu", "2c", 0, 0, 0.5], ["S", "4i", 0.2545, 0, 0.3158], ["S", "8j", 0.2246, 0.1602, 0.685]], "relaxed_in": "r²SCAN+rVV10", "starting_structure": "a calculated one from the Alexandria database"}, "values": {"is_altermagnet": false, "largest_spin_moment_within_a_sphere_μB": 4.04}, "ground_state": {"method": "r²SCAN+rVV10", "program": "dft", "energy_above_hull_meV_per_atom": 2, "magnetic_order": "antiferromagnetic"}, "notes_on_the_results": {"notes": ["In the calculated order, spins are opposed in 2/3 of the Pu–Pu pairs at 7.02 Å and in all at 8.56 Å. The real crystal's pattern can be another.", "It isn't an altermagnet, since a translation takes one spin's atoms to the other's, which makes the two spins' bands the same at every k-point. None of the orders that were searched is one.", "The remaining notes are on the crystal's structure and ground state.", "The spins lie 7.0 Å or more apart and hardly couple, so they would be paramagnetic at all but the lowest temperatures."]}}